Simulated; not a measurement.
{"formula": "PdPt5P", "space_group": "P4/mmm", "property": "optical response and colour of a metal", "method": {"name": "r²SCAN", "program": "dft", "known_error": "In our tests on 21 metals, its reflectance near 633 nm missed the measured one by 4 percentage points in the median, but by 19 to 28 in copper, TiN and AuAl₂, and in an earlier test by 38 in VN."}, "notes": ["The spectrum is that of independent particles, without local fields or spin–orbit coupling. The free electrons' damping isn't calculated, but taken as 0.1 eV. The transitions between bands are smeared by 0.1 eV, and their lifetimes, which would smooth peaks and dips, are left out.", "A reflectance is a flat surface's at normal incidence, and the colour is that of its mirror reflection in daylight. They and ε are means over polarisations. The film is free-standing and has that mean ε, and the sunlight is AM1.5G. The sphere is far smaller than the wavelength, and a value for a range is a mean over photon energy.", "The lowest plasmon is taken as the first energy at which ε₁ rises through zero with an ε₂ under 2, or under 5 if that zero is sharp. The strongest peak of energy loss can lie far higher. Over 8 eV ε₁ often grazes zero, so the plasmon can be many eV wide, and another zero could have counted. Its energy hasn't been tested against measurement."], "values": {"unscreened_plasma_energy_of_free_electrons_eV": 5.44, "least_unscreened_plasma_energy_over_polarisations_eV": 4.44, "polarisation_of_plasmon_and_onset": "across c", "lowest_plasmon_eV": 23.45, "interband_onset_eV": null, "reflectance_percent": {"450 nm": 53, "550 nm": 59, "633 nm": 61, "650 nm": 62}, "permittivity_at_633_nm": {"ε1": -7.1, "ε2": 20}, "interband_ε2": {"0.5 eV": 104, "0.75 eV": 52, "1 eV": 36, "1.25 eV": 32, "1.5 eV": 26, "2 eV": 19, "3 eV": 13, "5 eV": 6.4}, "plasmonic_quality_−ε1/ε2_at_633_nm": 0.36, "colour_CIELAB": {"L*": 81, "a*": -1, "b*": 5, "C*": 5}, "sunlight_absorbed_by_an_opaque_piece_percent": 34, "daylight_through_a_10_nm_film_percent": 23, "width_of_hyperbolic_range_eV": 0.0, "absorption_of_a_small_sphere_in_water_um2_per_um3": {"400 to 700 nm": 16, "700 to 1350 nm": 4.3}, "mean_interband_ε2_from_800_to_2500_nm": 44}, "structure": {"cell": {"a": 3.898, "c": 7.026}, "sites": [["Pd", "1a", 0, 0, 0], ["Pt", "1c", 0.5, 0.5, 0], ["Pt", "4i", 0, 0.5, 0.2968], ["P", "1b", 0, 0, 0.5]], "relaxed_in": "r²SCAN", "starting_structure": "a calculated one from the Alexandria database"}, "ground_state": {"method": "r²SCAN", "program": "dft", "energy_above_hull_meV_per_atom": 23, "magnetic_order": "none"}, "notes_on_the_results": {"notes": ["The free electrons' plasma energy is 5.44 eV (5.9 across c and 4.4 along c). The plasmon is given for light polarised across c, where the crystal conducts best. That polarisation's ε₁ first rises through zero at 6.05 eV, but with an ε₂ of 5.3 that is too damped to count as a plasmon. The lowest zero that is sharp, or has little loss, is the plasmon at 23.45 eV.", "For light polarised across c, the ε₂ of the transitions between bands is already over 1 at 0.3 eV, the lowest energy that is looked at, so no onset is given. A clear window, in which it stays under 1 just above the plasmon, is looked for only where the plasmon lies under 5 eV.", "At 633 nm, depending on the polarisation, it reflects 64% across c and 56% along c, a contrast of 9 points by the unrounded values.", "The absorption of a small sphere of it in water has no strong, clear peak between 0.5 and 5 eV, but rises to 74 μm² per μm³ by 5 eV. The sphere's plasmon needs ε₁ near −3.5 and a small ε₂.", "From 2.55 eV to 3.34 eV, ε₁ is negative for one polarisation and positive for another, and that is the widest of several such stretches. But to count as hyperbolic it has to be larger in size than ε₂ in both, and no such range is 0.05 eV wide. Within that stretch it comes nearest at 2.76 eV, where ε is −5.3 + 14i across c and 2.7 + 14i along c."]}, "run_times": {"this_property": ["r²SCAN single point with independent-particle optics (7 atoms, 576 k-points, 121 bands, k·p interpolation between the k-points): 79 s on 4 vCPUs (AMD EPYC)."]}}